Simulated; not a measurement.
{"material": "amorphous SiO₂/largely crystalline HfO₂ with an oxide layer of 50% Ga and 50% Lu", "family": "dipole layers between amorphous silica and largely crystalline hafnia", "design": {"dopant": "Ga", "codopant": "Lu", "share": 50}, "added_cations_1e14_per_cm2": {"Ga": 3.63, "Lu": 3.63}, "method": "Learned potentials made this structure. NEP89 quenched the two films, and PET-MAD relaxed them, and then, with every mass set to 25 u, melted the middle of the stack at 5000 K, held it at 3200 K for 4.5 ps, cooled it to 1400 K in 9 ps and then to 100 K, and relaxed it. r²SCAN at 500 eV (PAW, Γ point, dipole correction) then relaxed it for up to 12 steps, towards 0.12 eV/Å. Atoms tagged 0 stayed where the potentials put them, and those tagged 2 moved as one body. The undoped stacks' and crystalline oxides' values were calculated beforehand in the DFT code, with the same PAW files. A threshold shift is the vacuum step of a blank, which is the same stack with a layer of HfO₂, less this stack's.", "check_against_measurements": "This method missed its check: for six elements, differences between mean shifts were 0.32 V off, where 0.25 was allowed and predicting no change gives 0.44. That supports a large change's direction, and not its size. The other quantities are unchecked. No measured shift was compared for Ga. No measured shift was compared for Lu.", "limits": "There is no silicon channel, gate metal or fixed charge, and the layer was put at the interface by hand. The potentials have no explicit long-range electrostatics. PET-MAD's energies favour large dipoles more than r²SCAN's do, so it probably exaggerates differences between layers. The slab's free faces can set its gap. The melt's height is fixed by an assumed volume for each oxide, which the added thickness mostly repeats.", "note": "This is one small glass. Its step scatters from glass to glass by 0.6 to 1.2 V, depending on the layer, so only the mean of many is a prediction. A state's shares are as the DFT code divides it among the atoms, and another division would give other shares.", "zero_of_the_shifts": "The blank only adds HfO₂ to HfO₂, which should shift nothing, yet its vacuum step lies 0.26 ± 0.05 V from that of the stack with no layer, for an unknown cause. So the zero of these shifts is unsure by about that much, and those from the blank were mostly more negative than the measured ones.", "threshold_shift_of_all_cells_V": {"mean": 0.022, "standard_error": 0.071, "cells": 127, "mean_from_the_stack_with_no_layer": 0.288}, "r2SCAN": {"vacuum_step_hafnia_less_silica_eV": -1.073, "slab_gap_eV": 4.055, "highest_filled_state_shares": {"O": 0.95, "Si": 0.0, "Hf": 0.04, "Lu": 0.01, "Ga": 0.0}, "lowest_empty_state_shares": {"O": 0.54, "Si": 0.04, "Hf": 0.24, "Lu": 0.01, "Ga": 0.17}, "threshold_shift_V": -0.602, "largest_force_left_eV_per_angstrom": 0.114, "dopants": {"Ga": {"effective_coordination_number": 3.88, "oxygen_bond_angstrom": 1.843, "share_of_its_oxygens_on_Si": 0.42, "share_of_its_oxygens_on_Hf": 0.42}, "Lu": {"effective_coordination_number": 5.26, "oxygen_bond_angstrom": 2.193, "share_of_its_oxygens_on_Si": 0.21, "share_of_its_oxygens_on_Hf": 0.84}}, "Si_O_Si_bridges": 40, "oxygens_on_one_Si": 16, "O_O_bonds": 0}, "structure_from_the_learned_potentials": {"cell_angstrom": [10.5, 10.5, 29.0], "elements": "O O O Si O O O Si Si Si O O O O Si O O O O O O O O O O Si Si O O O Si Si O Si O O Si O O O Si Si Si O Si O O Si O O O O O O O O Si O Si O O Si Si O Si O Si Si O Si O O O Hf O O Hf O O Hf O O O Hf O O Hf Hf Hf O O Hf Hf O O O Hf Hf O O O O O O O Hf O Hf Hf Hf O O O O O O O Hf O O Hf O O Hf O Hf O O O Hf Hf O Hf O O O O O O O O Hf Hf O O Lu O Lu O O Ga O O O O Lu O Ga Ga O O Ga Lu O", "tags": "10011101101011011000001010011010111000100000101001110010001011000011011122122111111212222111221121222212211112121222111122112111111121211222212111111111111111111111", "positions_angstrom": [[7.286, 10.423, 12.092], [8.244, 7.063, 5.214], [1.873, 1.411, 7.034], [2.774, 5.318, 11.32], [6.348, 5.856, 11.766], [2.428, 6.489, 10.254], [1.326, 9.439, 7.303], [7.736, 6.38, 11.134], [9.85, 2.572, 9.711], [7.905, 9.722, 8.51], [3.845, 5.93, 12.36], [9.821, 8.393, 6.493], [7.651, 8.002, 11.215], [0.567, 2.797, 10.753], [4.308, 3.884, 6.423], [10.207, 3.534, 17.439], [5.558, 3.208, 10.318], [9.495, 9.501, 8.84], [7.973, 9.884, 5.299], [5.726, 4.216, 5.7], [7.394, 2.097, 5.567], [3.8, 10.243, 7.528], [2.951, 7.188, 15.02], [7.485, 3.846, 7.616], [7.678, 5.979, 9.539], [7.238, 3.66, 6.003], [0.405, 1.994, 6.783], [9.076, 1.047, 13.302], [8.965, 5.935, 12.065], [1.698, 5.361, 7.77], [9.119, 8.128, 16.368], [2.68, 9.256, 8.151], [3.194, 4.062, 10.399], [0.914, 3.307, 12.257], [8.99, 1.388, 10.471], [7.784, 0.582, 7.629], [1.443, 4.853, 6.239], [3.001, 4.612, 5.729], [0.641, 5.001, 15.311], [8.394, 4.509, 5.225], [8.338, 4.94, 8.474], [3.43, 1.327, 7.423], [1.965, 6.646, 8.709], [0.536, 7.417, 8.766], [6.654, 9.251, 11.127], [4.382, 4.26, 8.027], [9.18, 4.022, 9.522], [0.031, 8.687, 7.895], [7.431, 8.528, 7.471], [2.514, 9.567, 9.759], [1.712, 9.474, 15.138], [3.238, 6.336, 17.93], [0.649, 3.451, 6.146], [0.347, 5.81, 5.436], [6.809, 9.868, 9.648], [4.195, 2.248, 6.336], [9.213, 5.822, 5.751], [9.158, 5.789, 7.378], [5.72, 2.733, 11.874], [9.852, 1.128, 5.903], [0.622, 7.405, 13.724], [5.32, 5.494, 12.937], [8.248, 0.815, 6.075], [3.086, 7.684, 8.09], [8.273, 8.459, 6.056], [10.147, 2.132, 8.178], [1.951, 8.198, 14.142], [4.25, 3.366, 9.391], [3.798, 1.894, 8.895], [8.254, 1.254, 11.908], [1.462, 4.871, 12.147], [5.133, 8.919, 11.481], [9.217, 1.055, 21.51], [5.294, 9.892, 22.21], [0.304, 0.487, 17.54], [4.02, 2.749, 23.408], [5.493, 6.212, 21.898], [8.529, 4.564, 14.917], [9.642, 7.885, 21.07], [9.36, 4.059, 19.207], [8.771, 7.062, 15.24], [7.722, 4.864, 18.229], [2.835, 0.8, 18.106], [2.913, 7.775, 23.154], [5.657, 1.584, 17.27], [1.125, 4.425, 21.715], [5.387, 2.679, 21.868], [7.847, 1.012, 23.046], [0.456, 6.421, 21.698], [2.578, 3.814, 17.978], [9.674, 9.738, 19.532], [1.295, 2.258, 17.988], [2.673, 4.428, 23.017], [3.474, 9.73, 23.603], [9.031, 3.907, 21.231], [7.221, 7.22, 20.737], [0.055, 2.623, 21.975], [4.757, 0.049, 18.186], [6.092, 8.161, 22.699], [6.942, 6.0, 23.395], [3.879, 4.332, 21.372], [6.408, 4.398, 21.491], [3.846, 1.068, 15.035], [8.807, 9.533, 23.008], [1.219, 8.37, 22.245], [7.803, 0.46, 14.727], [8.09, 2.321, 18.955], [1.742, 9.714, 17.079], [6.46, 3.23, 18.284], [8.068, 7.634, 22.569], [0.404, 2.622, 19.772], [9.216, 2.682, 23.527], [1.202, 2.221, 15.802], [1.542, 2.758, 23.58], [1.644, 6.184, 23.459], [1.197, 0.766, 22.039], [4.897, 9.117, 19.678], [3.334, 7.694, 19.435], [6.008, 9.651, 14.515], [0.16, 8.168, 16.942], [10.304, 9.862, 21.446], [3.947, 7.802, 21.496], [6.015, 7.238, 17.045], [9.912, 3.195, 15.417], [6.231, 0.069, 23.785], [3.558, 4.797, 19.406], [6.325, 1.782, 14.529], [5.048, 6.302, 19.69], [3.883, 9.142, 17.12], [10.203, 7.823, 18.991], [9.91, 5.807, 13.834], [10.242, 5.907, 19.599], [7.979, 4.326, 22.893], [6.794, 9.804, 18.312], [6.51, 0.951, 21.481], [2.275, 6.259, 20.359], [5.839, 4.04, 16.547], [6.741, 2.765, 23.376], [9.372, 6.058, 22.905], [3.897, 0.953, 21.532], [4.098, 6.04, 23.417], [6.552, 7.853, 18.881], [2.772, 1.148, 23.178], [3.574, 3.678, 15.197], [2.008, 2.302, 12.851], [2.542, 5.278, 16.133], [2.777, 8.829, 12.88], [7.15, 5.612, 16.09], [5.277, 3.867, 12.96], [4.984, 3.193, 19.546], [5.062, 2.6, 15.656], [5.671, 6.195, 14.368], [7.318, 2.553, 12.028], [10.217, 3.582, 13.315], [4.862, 1.374, 12.144], [4.91, 8.025, 15.427], [8.596, 1.712, 16.057], [3.362, 9.02, 11.217], [2.527, 2.264, 14.558], [8.476, 7.658, 17.874], [1.622, 8.656, 18.946], [5.044, 0.536, 13.739], [8.659, 0.491, 18.022], [8.573, 9.604, 16.069]]}, "structure_after_r2SCAN": {"cell_angstrom": [10.5, 10.5, 29.0], "elements": "O O O Si O O O Si Si Si O O O O Si O O O O O O O O O O Si Si O O O Si Si O Si O O Si O O O Si Si Si O Si O O Si O O O O O O O O Si O Si O O Si Si O Si O Si Si O Si O O O Hf O O Hf O O Hf O O O Hf O O Hf Hf Hf O O Hf Hf O O O Hf Hf O O O O O O O Hf O Hf Hf Hf O O O O O O O Hf O O Hf O O Hf O Hf O O O Hf Hf O Hf O O O O O O O O Hf Hf O O Lu O Lu O O Ga O O O O Lu O Ga Ga O O Ga Lu O", "tags": "10011101101011011000001010011010111000100000101001110010001011000011011122122111111212222111221121222212211112121222111122112111111121211222212111111111111111111111", "positions_angstrom": [[7.478, 10.378, 12.174], [8.244, 7.063, 5.214], [1.873, 1.411, 7.034], [2.8, 5.284, 11.291], [6.35, 5.746, 11.68], [2.401, 6.46, 10.251], [1.326, 9.439, 7.303], [7.71, 6.335, 11.066], [9.894, 2.607, 9.687], [7.905, 9.722, 8.51], [3.88, 5.94, 12.278], [9.821, 8.393, 6.493], [7.606, 7.952, 11.255], [0.736, 2.907, 10.508], [4.308, 3.884, 6.423], [9.97, 3.188, 17.136], [5.652, 3.167, 10.21], [9.495, 9.501, 8.84], [7.973, 9.884, 5.299], [5.726, 4.216, 5.7], [7.394, 2.097, 5.567], [3.8, 10.243, 7.528], [2.802, 6.966, 14.855], [7.485, 3.846, 7.616], [7.637, 6.014, 9.462], [7.238, 3.66, 6.003], [0.405, 1.994, 6.783], [9.076, 1.168, 13.443], [8.971, 5.83, 11.884], [1.698, 5.361, 7.77], [8.975, 7.852, 16.127], [2.68, 9.256, 8.151], [3.282, 4.048, 10.398], [0.959, 3.22, 12.082], [9.161, 1.424, 10.58], [7.784, 0.582, 7.629], [1.443, 4.853, 6.239], [3.001, 4.612, 5.729], [0.506, 4.672, 15.097], [8.394, 4.509, 5.225], [8.338, 4.94, 8.474], [3.43, 1.327, 7.423], [1.965, 6.646, 8.709], [0.536, 7.417, 8.766], [6.714, 9.269, 11.181], [4.382, 4.26, 8.027], [9.145, 4.02, 9.534], [0.031, 8.687, 7.895], [7.431, 8.528, 7.471], [2.537, 9.556, 9.757], [1.512, 9.258, 14.94], [3.052, 6.047, 17.688], [0.649, 3.451, 6.146], [0.347, 5.81, 5.436], [6.883, 9.9, 9.713], [4.195, 2.248, 6.336], [9.213, 5.822, 5.751], [9.158, 5.789, 7.378], [5.73, 2.632, 11.754], [9.852, 1.128, 5.903], [0.525, 7.186, 13.514], [5.307, 5.364, 12.824], [8.248, 0.815, 6.075], [3.086, 7.684, 8.09], [8.273, 8.459, 6.056], [10.147, 2.132, 8.178], [1.826, 7.984, 13.979], [4.298, 3.349, 9.368], [3.798, 1.894, 8.895], [8.362, 1.317, 11.975], [1.558, 4.76, 12.167], [5.161, 9.051, 11.546], [9.037, 0.735, 21.233], [5.113, 9.572, 21.934], [0.103, 0.195, 17.332], [3.839, 2.429, 23.131], [5.312, 5.893, 21.621], [8.398, 4.271, 14.68], [9.464, 7.558, 20.8], [9.177, 3.743, 18.928], [8.635, 6.79, 14.995], [7.532, 4.568, 17.996], [2.637, 0.543, 17.858], [2.733, 7.455, 22.878], [5.452, 1.289, 16.998], [0.945, 4.105, 21.438], [5.206, 2.359, 21.591], [7.666, 0.693, 22.769], [0.275, 6.102, 21.421], [2.38, 3.534, 17.696], [9.442, 9.394, 19.273], [1.077, 1.988, 17.703], [2.492, 4.108, 22.74], [3.294, 9.41, 23.326], [8.849, 3.594, 20.957], [7.049, 6.917, 20.458], [-0.126, 2.304, 21.698], [4.551, -0.187, 17.998], [5.912, 7.841, 22.423], [6.761, 5.68, 23.118], [3.699, 4.012, 21.095], [6.227, 4.078, 21.214], [3.705, 0.744, 14.727], [8.627, 9.214, 22.731], [1.038, 8.05, 21.968], [7.622, 0.189, 14.55], [7.87, 2.035, 18.749], [1.553, 9.441, 16.89], [6.275, 2.93, 18.01], [7.888, 7.314, 22.292], [0.221, 2.328, 19.498], [9.035, 2.362, 23.25], [0.989, 1.875, 15.521], [1.362, 2.438, 23.303], [1.463, 5.864, 23.182], [1.017, 0.446, 21.762], [4.726, 8.839, 19.461], [3.154, 7.4, 19.185], [5.888, 9.411, 14.302], [0.009, 7.867, 16.692], [10.124, 9.543, 21.169], [3.766, 7.482, 21.219], [5.829, 6.96, 16.841], [9.678, 2.792, 15.067], [6.05, -0.25, 23.509], [3.366, 4.498, 19.141], [6.174, 1.528, 14.297], [4.858, 6.002, 19.43], [3.694, 8.883, 16.943], [10.013, 7.498, 18.735], [9.835, 5.563, 13.679], [10.062, 5.583, 19.317], [7.799, 4.006, 22.616], [6.599, 9.535, 18.052], [6.33, 0.631, 21.204], [2.102, 5.95, 20.106], [5.69, 3.766, 16.269], [6.56, 2.445, 23.099], [9.191, 5.738, 22.628], [3.716, 0.633, 21.255], [3.918, 5.721, 23.14], [6.364, 7.591, 18.646], [2.592, 0.829, 22.902], [3.395, 3.353, 14.962], [1.913, 2.066, 12.627], [2.399, 4.986, 15.886], [2.754, 8.645, 12.792], [7.039, 5.345, 15.913], [5.194, 3.745, 12.817], [4.796, 2.858, 19.268], [4.896, 2.321, 15.402], [5.618, 6.021, 14.262], [7.325, 2.522, 11.979], [10.137, 3.441, 12.986], [4.902, 1.251, 11.901], [4.756, 7.822, 15.253], [8.32, 1.438, 15.933], [3.386, 8.938, 11.176], [2.36, 1.924, 14.348], [8.304, 7.341, 17.594], [1.422, 8.354, 18.733], [4.933, 0.283, 13.45], [8.458, 0.212, 17.826], [8.423, 9.322, 15.838]]}, "run_times": ["melt and quench of 2 cells with the learned potential PET-MAD, 64 runs (164 atoms): 2,019 to 6,539 s each on 4 vCPUs (AMD EPYC, Intel Xeon).", "r²SCAN relaxation, 128 runs (164 atoms): 152 to 1,283 s each on 16 vCPUs (AMD EPYC, Intel Xeon).", "HSE06 single point, 3 runs (164 atoms): 629 to 732 s each on 16 vCPUs (AMD EPYC)."]}